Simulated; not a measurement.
{"fragment": "CH3CCH", "formula": "C3H4", "face": "Mo(110)", "about": "Part of a network of reactions for the thermal atomic layer deposition of Mo on itself. The slab was cut from the crystal at rev-vdW-DF2's lattice (a = 3.149 Å), and is 6.7 Å thick, with its lowest 50% of atoms held. In rev-vdW-DF2's tests of this slab with Cl, CO and an adatom, a finer k-mesh than the energies' moved an energy of adsorption by up to 0.03 eV (1.5%), a wider cell (where the site was the same) by 0.02 eV (0.8%), and more held layers by 0.02 eV (0.9%), where the percentages are of those energies' mean size. ", "method": "Plane-wave PAW DFT. rev-vdW-DF2 made the structures and vibrations, from starts that learned potentials proposed, and r²SCAN+rVV10, optB88-vdW and RPBE are single points on those structures. optB88-vdW is close kin to rev-vdW-DF2, so their agreement shows little, and RPBE has no dispersion, so it binds large fragments too weakly. A star marks what is adsorbed. Each fragment is alone in its cell on a clean face, where a film that grows is crowded and rough. Energies are electronic, with no zero-point energy unless they say so. The slab is Mo64, with its lowest 32 atoms held, in a cell of 1.12 nm² by 22.5 Å, with a dipole correction. Its k-mesh is 2×2 shifted for structures and 3×3 for energies, which are extrapolated from a Gaussian smearing of 0.2 eV. Each energy had a search for lower electronic states. rev-vdW-DF2's also tested for a magnet, and the other methods have spin only where it found one. Free molecules and solids were relaxed in rev-vdW-DF2 too, in cells and meshes of their own, and each method has one cutoff for them and the slab. Atoms count as bonded within 1.22 times the sum of their covalent radii plus 0.1 Å, and hollows of different stacking aren't told apart. Wavenumbers are with the slab held still, so by the reduced mass the stretch of a bond to one of its atoms is too low, by up to about half where that atom is much the lighter.", "search": "The learned potential PET-MAD relaxed 48 starts, which were made by docking it at random sites. It then tried 32 changes to the lowest. Another learned potential relaxed 96 more starts. DFT relaxed 2 of the proposed structures.", "known_errors": ["Against 9 binding energies of H, O and small molecules on Ru, Rh and Ir, derived from measurements, the mean absolute error was 0.33 eV (29% of the mean size) in rev-vdW-DF2, 0.49 (43%) in r²SCAN+rVV10, 0.33 (29%) in optB88-vdW and 0.29 (25%) in RPBE. In rev-vdW-DF2, all of them were too strong. RPBE's error is mostly that of NH₃ and two alkanes, which it binds too weakly or not at all. In rev-vdW-DF2, 7 differences between them of over 0.2 eV (0.61 on average) were 25% off, and 100% had the right sign. So rev-vdW-DF2 missed our pass mark (0.2 eV and 25%, with differences under 50% off and 85% right in sign). Trends between faces are barely tested. No measured case had a halogen, a precursor or a large ligand, or was on Mo or a compound.", "A random 75 early fragments were searched again, about three times as hard and from another seed. In rev-vdW-DF2 that found a state over 0.1 eV lower (3% of a mean formation energy) in 6 of them, by at most 0.8 eV. The larger ones among them had had about 50 to 65 starts on PET-MAD, where later ones have 112."], "adsorption_energy_eV": {"reaction": "CH3CCH(g) → CH3CCH*", "rev-vdW-DF2": -4.03, "r²SCAN+rVV10": -4.36, "optB88-vdW": -3.89, "RPBE": -3.09, "range": "1.27 eV, 33% of their mean size (0.47 eV without RPBE)", "signs": "agree"}, "formation_energy_eV": {"reaction": "3 CH4(g) → CH3CCH* + 4 H2(g)", "rev-vdW-DF2": 0.81, "r²SCAN+rVV10": 0.95, "optB88-vdW": 0.88, "RPBE": 1.87, "range": "1.06 eV, 94% of their mean size (0.14 eV without RPBE)", "signs": "agree"}, "desorption": {"about": "Whole, by detailed balance with an ideal gas, assuming that every collision sticks with no barrier, on 15 sites a nm². It may react sooner. The adsorbate's atoms vibrate harmonically on a rigid slab, with imaginary modes and those under 50 cm⁻¹ raised to that, which understates the entropy of what is loosely bound.", "°C": [200, 300, 400], "rev-vdW-DF2_zero_point_change_on_adsorbing_eV": 0.04, "free_energy_of_adsorption_at_10_Pa_eV": {"rev-vdW-DF2": [-2.72, -2.45, -2.18], "r²SCAN+rVV10": [-3.05, -2.78, -2.51], "optB88-vdW": [-2.58, -2.31, -2.04], "RPBE": [-1.78, -1.51, -1.25]}, "log10_rate_constant_per_s": {"rev-vdW-DF2": [-24.8, -17.5, -12.3], "r²SCAN+rVV10": [-28.4, -20.4, -14.8], "optB88-vdW": [-23.4, -16.2, -11.3], "RPBE": [-14.9, -9.3, -5.3], "range": [13.5, 11.1, 9.5], "range_without_RPBE": [5.0, 4.2, 3.5]}}, "in_rev-vdW-DF2": {"bonded": "C to 3 Mo (×2)", "bonds_to_the_slab_Å": {"C1–Mo(s)": [2.16, 2.3, 2.3], "C3–Mo(s)": [2.17, 2.31, 2.31]}, "own_bonds_Å": {"C1–H2": 1.11, "C1–C3": 1.43, "C3–C4": 1.52, "C4–H5": 1.1, "C4–H6": 1.11, "C4–H7": 1.1}, "bader_charge_e": -1.11, "bader_charges_e": {"C1": -0.64, "H2": 0.05, "C3": -0.57, "C4": 0.02, "H5": 0.02, "H6": -0.01, "H7": 0.02}, "work_function_eV": {"clean": 4.84, "with_it": 4.43}, "d_band_centre_of_the_bonded_atoms_when_clean_eV": -0.21, "largest_move_of_a_slab_atom_Å": 0.07, "wavenumbers_cm-1": "129 139 189 266 332 388 396 542 772 891 960 966 1110 1223 1340 1404 1413 2889 2913 2949 2988", "poses_and_their_eV_above_it_on_the_structures_mesh": [["C to 3 Mo (×2)", 0.0], ["C to 3 Mo (×2)", 0.42]], "structure_Å": "C1 0.00 0.00 1.55; H2 -0.43 0.30 2.53; C3 1.16 -0.82 1.58; C4 1.78 -1.27 2.89; H5 2.10 -0.39 3.48; H6 2.68 -1.90 2.74; H7 1.06 -1.86 3.48; Mo(s) 1.50 0.89 0.06; Mo(s) -0.34 -1.71 0.06; Mo(s) -1.27 0.90 0.05; Mo(s) 2.42 -1.71 0.06"}, "run_times": ["a search for a fragment's poses with the learned potential PET-MAD (71 atoms): 104 s on 16 vCPUs (AMD EPYC).", "relaxations with a learned potential, and not DFT (71 atoms): 9 s on one shared H100.", "rev-vdW-DF2 relaxation of a slab, 3 runs (64 to 71 atoms): 29 to 69 s each on 16 vCPUs (AMD EPYC).", "rev-vdW-DF2 single point on a slab, with a search for lower electronic states, 3 runs (64 to 71 atoms): 19 to 242 s each on 16 vCPUs (AMD EPYC).", "r²SCAN+rVV10 single point on a slab, with a search for lower electronic states, 2 runs (64 to 71 atoms): 121 to 123 s each on 16 vCPUs (AMD EPYC).", "optB88-vdW single point on a slab, with a search for lower electronic states, 2 runs (64 to 71 atoms): 37 to 56 s each on 16 vCPUs (AMD EPYC).", "RPBE single point on a slab, with a search for lower electronic states, 2 runs (64 to 71 atoms): 32 to 40 s each on 16 vCPUs (AMD EPYC).", "rev-vdW-DF2 force constants of an adsorbate by finite differences in the DFT code, 2 runs (71 atoms): 204 to 254 s each on 16 vCPUs (AMD EPYC)."]}